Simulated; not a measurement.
{"property": "capture of carriers at a defect's level", "host": "diamond", "formula": "C", "space_group": "Fd-3m", "defect": "Be on a site of C next to an interstitial C", "symbol": "Be_C–C_i", "level": "(+1/0)", "series": ["Capture at the levels of Be_C–C_i in diamond", "Capture at the (+1/0) level of Be_C in diamond, alone and with a neighbouring defect", "Capture at the (+1/0) level of C_i in diamond, alone and with a neighbouring defect"], "method": "Every value is calculated by DFT, and not measured, in our plane-wave PAW DFT code. Each is under its method's name: the screened hybrid HSE06; DD-r²SCAN, which is r²SCAN with a share of 1/ε∞ = 0.173 of unscreened exact exchange; the middle-range hybrid HISS; or plain r²SCAN, whose gap is too narrow. The cell has 216 sites, on r²SCAN's lattice, with a shifted 2×2×2 k-mesh and smooth cutoffs centred on 390 eV (HSE06, DD-r²SCAN, HISS and r²SCAN). Each charge's start came from a search of many sites, shapes and spins in r²SCAN and HSE06, on an earlier build. HSE06 relaxed those starts. To find two states that a downhill path joins, one charge's structure is then given the other charge and relaxed. Each method relaxed both states at those spins, and followed each along the line through the minima, with closed shells kept unpolarised. Lower electronic states were searched for at both minima's structures, and not at the other points. The points take a looser SCF tolerance than the default, which moved a test's energy by under 0.2 meV. Where the carrier leaves its orbital on the defect, the difference of the two curves is extended as a straight line. Levels have Kumagai and Oba's correction (Phys. Rev. B 89, 195205), and count from that method's own band edges. Cross-sections follow Alkauskas, Yan and Van de Walle (Phys. Rev. B 90, 075202), on each method's anharmonic curves. All take HSE06's electron–phonon coupling with the bands within 26 meV of the edge, uncorrected for the cell's charge, and a point charge's Sommerfeld factor at HSE06's harmonic mean mass. That analysis is by our own code. There is no spin–orbit coupling, dispersion term, vibrational entropy or narrowing of the gap by vibrations.", "lab_check": {"result": "This kind missed most of the marks that were set before it was compared with measurements. Only its levels passed. The figures are HSE06's, mostly for Si, Ge and GaN, and no gate oxide or silicon nitride was checked.", "levels": "Passed in HSE06 and DD-r²SCAN, and missed in the other two. 55 of 57 were found, and missed by 0.13 eV on average (10% of the gap), and by up to 0.67. DD-r²SCAN's missed by 0.13, HISS's by 0.18 and r²SCAN's by 0.28. Differences within a host missed by 0.14 eV, which is 90% of their mean size, though those over 0.2 eV had the right sign in 93% of pairs. The only three in oxides (Ga₂O₃ and ZnO) were all about 0.4 eV too shallow (34 to 71% of their depth). HSE06's gaps of GaN and AlN are 8% too narrow, and the other hybrids' 5 to 16% too wide. Oxides' gaps may be further off.", "relaxation_energies": "Missed. 20 were too large by 0.17 eV on average (53% of the measured mean), as an offset and not a factor, and the other hybrids' were larger still. In GaN about 0.07 eV of that comes from how the measured ones are defined. Changes within a host were good to 28%, and those over 0.1 eV had the right sign in 96% of pairs. Ten phonon energies were 37% too low, largely as they leave out the ions beyond the cell.", "light": "Missed. All 16 energies were too low, by 0.45 eV on average (17%; DD-r²SCAN's missed by 12% and HISS's by 11%) and by up to 1.3 in ZnO, though changes over 0.2 eV within a host all had the right sign. Ten widths in GaN were within 11% on average, but their order was unreliable.", "cross_sections": "Missed badly. 30 of 44 got a value. The 16 that release under three times their relaxation energy were off by a median factor of 10, and by up to 10⁵. The other 14 were off by a median factor of about 6,000, and by up to 10¹⁰ or more, nearly all too low, as were all 7 at attractive centres.", "barriers": "Missed. The cross-sections' own had a value for only 11, which missed by 0.02 eV on average, or as much as their size. Of the 16 classical barriers on the curves, 8 were under 0.1 eV, and the rest were 0.12 to 2.3 eV. So a high barrier or a small cross-section here doesn't show that the real capture is slow."}, "known_error": "A random sample, of 69 levels of 25 defects, was repeated in HSE06 in a cell about twice as large, at one k-point. In gaps over 2 eV the levels moved by 0.3% of the gap on average, the relaxation energies by 1.5% of their mean and the barriers by 5% of theirs. In narrower gaps those were 1.3%, 7% and 27%, the last mostly in a few cases. Cross-sections typically moved under twofold, but at worst by over 10⁵ (in Ge). By the later, fuller set of those repeats, about one in nine distances between the minima, and one in seven Huang–Rhys factors, moved by 10% or more. Searching 26 crossings in all coordinates changed their barriers by about 20% of their mean, and lowered 5 by over 0.1 eV. In a small cell, VASP's HSE06 repeated 172 sums of the two relaxation energies to 0.3% of their mean in the wider gaps, and to 0.5% in the narrower. In one more it ended in another electronic state, and was 55% higher. A barrier that rests on an extended curve is rough. Searching 61 defects again, with three times the random moves, found a lower state at 7 of their 183 stable charges (4%).", "definitions": "Q is the mass-weighted distance along the straight line from the higher charge's minimum (x = 0) to the lower's (x = 1). A charge's relaxation energy is its energy at the other's structure above its own minimum. Its phonon energy is from the cell's curvature along Q about that minimum, and its Huang–Rhys factor counts the phonons in its relaxation. A barrier on the curves is the least classical energy at which the two states meet, with the carrier at its band's edge. Tunnelling or a crossing off the line can make a real activation energy far lower, and a repulsive centre's field adds to it. Marcus's is (released − λ)²/4λ, for the mean relaxation energy λ, where the two are within twofold. A capture is inverted if it releases more than the final charge's relaxation energy. Light's energies are vertical ones, between the level and that band's edge. They're given where they lie in the gap and both charges keep the carrier on the defect, and don't show that it glows. A width is at half height, for a Gaussian. It takes one vibration along the line for all those in the cell, and so is narrower than they would give wherever soft and stiff ones both take part. A cross-section is for direct capture by many phonons alone, into one final structure, and is the coefficient over √(3kT/m), with the density-of-states mass. It leaves out capture through excited or hydrogen-like states, other vibrations, Auger capture and light, so a real one can be far larger. The carrier is taken to be in its band, though many oxides trap holes by themselves. A host's atom between the sites, with an empty site beside it, has sometimes just swung aside by about 1 Å, with its bonds whole. A small v is a vacancy.", "notes_with_values_in_HSE06_unless_they_name_another_method": ["Some of these results are doubtful; see the notes after them."], "band_gap_eV": {"HSE06": 5.29, "DD-r²SCAN": 5.59, "HISS": 6.02, "r²SCAN": 4.36}, "level_above_valence_band_eV": {"HSE06": 2.8, "DD-r²SCAN": 3.0, "HISS": 3.16, "r²SCAN": 2.36}, "distance_between_the_minima_u½Å": {"HSE06": 1.01, "DD-r²SCAN": 1.01, "HISS": 1.06, "r²SCAN": 0.97}, "longest_move_of_an_atom_Å": {"HSE06": 0.24, "DD-r²SCAN": 0.25, "HISS": 0.26, "r²SCAN": 0.23}, "states": [{"charge": 1, "net_spin_μB": 1, "structure_in_HSE06": "One Be lies between the sites, with 9 C at 1.55 to 1.91 Å. Of the host's other atoms, these have drawn apart: C–C from 1.54 to 2.15 Å.", "relaxation_energy_eV": {"HSE06": 0.65, "DD-r²SCAN": 0.67, "HISS": 0.75, "r²SCAN": 0.59}, "phonon_energy_meV": {"HSE06": 74, "DD-r²SCAN": 75, "HISS": 76, "r²SCAN": 73}, "Huang_Rhys_factor": {"HSE06": 8.8, "DD-r²SCAN": 8.9, "HISS": 9.8, "r²SCAN": 8.0}}, {"charge": 0, "net_spin_μB": 0, "structure_in_HSE06": "One Be lies between the sites, with 9 C at 1.49 to 2.02 Å. Of the host's other atoms, these have drawn apart: C–C from 1.54 to 2.37 Å.", "relaxation_energy_eV": {"HSE06": 0.69, "DD-r²SCAN": 0.7, "HISS": 0.79, "r²SCAN": 0.6}, "phonon_energy_meV": {"HSE06": 74, "DD-r²SCAN": 75, "HISS": 75, "r²SCAN": 74}, "Huang_Rhys_factor": {"HSE06": 9.3, "DD-r²SCAN": 9.3, "HISS": 11.0, "r²SCAN": 8.2}}], "electron_capture": {"reaction": "Be_C–C_i(+1) + e⁻ → Be_C–C_i(0)", "centre": "attractive", "energy_released_eV": {"HSE06": 2.49, "DD-r²SCAN": 2.59, "HISS": 2.86, "r²SCAN": 2.0}, "barrier_rests_on_an_extended_curve_in": "HSE06, DD-r²SCAN, HISS and r²SCAN", "barrier_on_the_curves_eV": {"HSE06": "1.2 to 2.1, by where the extension begins", "DD-r²SCAN": "1.4 to over 2.5, by where the extension begins", "HISS": "1.3 to 2.2, by where the extension begins"}, "Marcus's_barrier_eV": {"HSE06": 1.24, "DD-r²SCAN": 1.32, "HISS": 1.42, "r²SCAN": 0.82}, "emitted_light_eV": {"HSE06": 1.8, "DD-r²SCAN": 1.89, "HISS": 2.07, "r²SCAN": 1.39}, "its_width_at_0_K_eV": {"HSE06": 0.53, "DD-r²SCAN": 0.54, "HISS": 0.58, "r²SCAN": 0.48}, "absorbed_light_that_frees_the_carrier_eV": {"HSE06": 3.14, "DD-r²SCAN": 3.26, "HISS": 3.61, "r²SCAN": 2.59}, "doubts_on_the_cross_section": "An attractive centre often captures much faster through its hydrogen-like states.", "direct_multiphonon_cross_section_at_300_K_cm²": {"r²SCAN": 4.3e-21}, "in_HSE06": {"coupling_eV_per_u½Å": 0.034, "coupling_taken_at": "Be_C–C_i(0)", "Sommerfeld_factor_at_300_K": 17.0}}, "hole_capture": {"reaction": "Be_C–C_i(0) + h⁺ → Be_C–C_i(+1)", "centre": "neutral", "energy_released_eV": {"HSE06": 2.8, "DD-r²SCAN": 3.0, "HISS": 3.16, "r²SCAN": 2.36}, "barrier_rests_on_an_extended_curve_in": "HSE06, DD-r²SCAN and HISS", "barrier_on_the_curves_eV": {"HSE06": "over 2.5", "DD-r²SCAN": "over 2.5", "HISS": "over 2.5", "r²SCAN": "not found, as too few points count"}, "Marcus's_barrier_eV": {"HSE06": 1.7, "DD-r²SCAN": 1.96, "HISS": 1.85, "r²SCAN": 1.31}, "emitted_light_eV": {"HSE06": 2.15, "DD-r²SCAN": 2.33, "HISS": 2.41, "r²SCAN": 1.77}, "its_width_at_0_K_eV": {"HSE06": 0.49, "DD-r²SCAN": 0.5, "HISS": 0.53, "r²SCAN": 0.47}, "absorbed_light_that_frees_the_carrier_eV": {"HSE06": 3.49, "DD-r²SCAN": 3.7, "HISS": 3.95, "r²SCAN": 2.96}, "doubts_on_the_cross_section": "In HSE06 the capture releases over three times its relaxation energy, where one vibration gives far too little, and other routes usually take over.", "direct_multiphonon_cross_section_at_300_K_cm²": {"HSE06": "under 1e-24", "DD-r²SCAN": "under 1e-24", "HISS": "under 1e-24"}, "in_HSE06": {"coupling_eV_per_u½Å": 0.03, "coupling_taken_at": "Be_C–C_i(+1)", "Sommerfeld_factor_at_300_K": 1.0}}, "agreement_between_methods": {"the_level_lies": {"in the gap's upper half": "HSE06, DD-r²SCAN, HISS and r²SCAN"}, "the_electron's_capture_is": {"inverted": "HSE06, DD-r²SCAN, HISS and r²SCAN"}, "the_hole's_capture_is": {"inverted": "HSE06, DD-r²SCAN, HISS and r²SCAN"}, "range_of_λ_among_the_hybrids_as_percent_of_its_mean": 14}, "atoms_in_HSE06": {"orbital_that_takes_the_carrier": "By Löwdin's projections at x = 0.5 and one k-point, which can make like atoms differ, it has 38% on C1 (mostly p) and 29% on C3 (mostly p), and 3% on the half of the atoms that is furthest from the defect.", "bonds_and_near_distances_that_change_most_Å_from_+1_to_0": ["C1–C3 2.14 → 2.37", "C4–Be1 1.768 → 1.909", "C5–Be1 1.768 → 1.909", "Be1–C3 1.653 → 1.537", "C9–Be1 1.915 → 2.020", "C8–Be1 1.915 → 2.020", "C1–Be1 1.551 → 1.485"], "columns": "atom | place at x = 0, in Å from the defect's middle | move to x = 1, in Å | moments at x = 0 and 1, in μB", "nearest_atoms": ["Be1 | 0.00 0.00 0.00 | -0.22 0.07 0.07 | 0.04 0.00", "C1 | -0.45 1.05 1.05 | 0.08 0.07 0.07 | 0.31 0.00", "C2 | -0.66 -1.05 -1.05 | -0.01 -0.02 -0.02 | 0.03 0.00", "C3 | -1.62 -0.22 -0.22 | -0.05 -0.07 -0.07 | 0.26 0.00", "C4 | 1.23 -0.96 0.84 | -0.02 0.02 -0.01 | 0.01 0.00", "C5 | 1.23 0.84 -0.96 | -0.02 -0.01 0.02 | 0.01 0.00", "C6 | 0.34 1.81 -0.01 | 0.02 0.01 0.03 | 0.02 0.00", "C7 | 0.34 -0.01 1.81 | 0.02 0.03 0.01 | 0.02 0.00", "C8 | 0.29 -0.08 -1.89 | -0.01 -0.01 0.01 | 0.01 0.00", "C9 | 0.29 -1.89 -0.08 | -0.01 0.01 -0.01 | 0.01 0.00"]}, "curves_in_HSE06": {"columns": "x | Q in u½Å | the cell's energy in eV above its own minimum, of Be_C–C_i(+1) | of Be_C–C_i(0). Brackets mark a point that the curve leaves out, as one charge's electrons are changing their state there or before it, and a dash one that wasn't obtained.", "points": ["-2.23 | -2.26 | 2.125 | (4.490)", "-1.49 | -1.50 | 1.336 | (3.560)", "-0.95 | -0.96 | 0.587 | 2.437", "-0.46 | -0.46 | 0.140 | 1.431", "0.00 | 0.00 | 0.000 | 0.686", "0.25 | 0.25 | 0.042 | 0.386", "0.50 | 0.51 | 0.167 | 0.171", "0.75 | 0.76 | 0.373 | 0.042", "1.00 | 1.01 | 0.653 | 0.000", "1.45 | 1.47 | 1.329 | 0.134", "1.96 | 1.99 | 2.293 | 0.584", "2.51 | 2.55 | 3.474 | 1.373", "3.14 | 3.18 | (4.821) | 2.565"]}, "host_crystal": {"primitive_cell_Å": ["0.0000 1.7799 -1.7799", "-1.7799 -1.7799 0.0000", "0.0000 1.7799 1.7799"], "supercell_matrix": [[-3, 0, 3], [-3, 0, -3], [-3, -6, -3]], "nearest_image_Å": 10.7, "means_over_directions_in_r²SCAN": {"optical_permittivity": 5.78, "static_permittivity": 5.78}, "masses_of_one_band_and_valley_in_HSE06": {"electron": {"density_of_states": 0.48, "harmonic_mean": 0.37}, "hole": {"density_of_states": 0.61, "harmonic_mean": 0.33}}}, "notes_on_the_results": {"notes_with_values_in_HSE06_unless_they_name_another_method": ["In Be_C–C_i(+1), Be has left its site.", "Be_C–C_i(+1) is never the lowest charge if another defect of the same atoms counts at +2 and 0 (a negative U), by at least 0.00 eV: +2 and 0 are equal at 2.81 eV from the valence band's edge.", "In Be_C–C_i(0), Be has left its site.", "In HSE06, DD-r²SCAN and HISS the range of the electron's barrier includes an extension from a point at which two orbitals seem to mix, which tends to be too high."]}, "run_times": ["HSE06 relaxation and search for lower electronic states in our DFT code, 3 runs (217 atoms): 22 to 28 s each on one H100.", "HSE06 in our DFT code: both charges' relaxations, the points of both curves, and the searches for lower electronic states (217 atoms): 184 s on one H100.", "HSE06 relaxation of the perfect supercell, and band edges in the primitive cell, in our DFT code (216 atoms): 9 s on one H200.", "HSE06 electron–phonon couplings with the band edges in our DFT code (217 atoms): 101 s on one H100.", "DD-r²SCAN in our DFT code: both charges' relaxations, the points of both curves, and the searches for lower electronic states (217 atoms): 257 s on one H100.", "DD-r²SCAN relaxation of the perfect supercell, and band edges in the primitive cell, in our DFT code (216 atoms): 15 s on one H200.", "HISS in our DFT code: both charges' relaxations, the points of both curves, and the searches for lower electronic states (217 atoms): 215 s on one H100.", "HISS relaxation of the perfect supercell, and band edges in the primitive cell, in our DFT code (216 atoms): 27 s on one H200.", "r²SCAN in our DFT code: both charges' relaxations, the points of both curves, and the searches for lower electronic states (217 atoms): 1,104 s on 32 vCPUs (AMD EPYC 9755).", "r²SCAN relaxation of the perfect supercell, and band edges in the primitive cell, in our DFT code (216 atoms): 27 s on 32 vCPUs (Intel Xeon)."]}